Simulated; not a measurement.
{"formula": "Fe(BF4)3", "space_group": "P6_3/m", "property": "orbital make-up of the electronic states", "method": {"name": "r²SCAN+U+rVV10 (U = 2.5 eV on Fe), with Löwdin's projections of the states", "program": "our DFT code", "known_error": "In our tests on eleven compounds of Cr to Ni, VASP's U, which acts on other orbitals than our DFT code's, gave the d states 1 to 9 points more of the valence edge, in one made the lowest empty state another band's, and moved the d states' centre up by up to 0.4 eV and the anion's p down by up to 0.6 in the five where those were compared, while another choice of orbitals often changes a share by 10 to 60% of itself."}, "notes": ["Our DFT code projects the states on free atoms' orbitals, made orthogonal by Löwdin's method, and our own script averages over energy, so counts and shares are approximate.", "A shell's centre is the mean energy of the middle 80% of its filled states, over all its element's atoms, and its marks are the means around their 10% and 90% points. Its count includes its share of the bonds, so a formally empty shell has one too.", "What a shell has below the lowest energy that is counted, as in the 2s bands of N, O and F, is left out, so its count can be short.", "Energies are from the valence-band top, and states are counted down to −12 eV. A shell may have gaps between its marks, so its centre is a mean and needn't be a level. Weight in a distant band can pull a mark far out, and the centre too.", "The U lowers the filled states of the shell that it acts on and raises the empty ones, so these figures depend on its size.", "The shares of the highest filled and the lowest empty state are means over any states that are degenerate with them. Those within 0.3 eV can differ, since a flatter band nearby can outweigh that state.", "The rest of the states lies in shells that aren't named, such as most elements' outer s, or in no orbital, as between the atoms. Most metals' empty p shells aren't projected on, so their neighbours' counts and shares take in part of that weight.", "The remaining notes are on the crystal's structure and ground state.", "In our tests on five chlorides and bromides, the gap in r²SCAN with a U was up to 1.5 eV too narrow. We have tested no fluoride, whose gap may be several eV too narrow.", "r²SCAN+U+rVV10 can choose the wrong magnetic order, or give one to a crystal that really has none."], "caution": "The crystal's structure or ground state is in some doubt; see the notes after the results.", "structure": {"cell": {"a": 9.124, "c": 4.926}, "sites": [["Fe", "2c", "1/3", "2/3", 0.25], ["B", "6h", 0.4032, 0.1061, 0.25], ["F", "6h", 0.2373, 0.0422, 0.25], ["F", "6h", 0.4631, -0.0039, 0.25], ["F", "12i", 0.2209, 0.7431, 0.5147]], "relaxed_in": "r²SCAN+U+rVV10 (U = 2.5 eV on Fe)", "starting_structure": "a calculated one from the Alexandria database"}, "values": {"filled_shells": {"Fe 3d": {"electrons_per_atom": 5.5, "centre_eV": -6.17, "lower_mark_eV": -7.7, "upper_mark_eV": -2.7}, "B 2p": {"electrons_per_atom": 0.8, "centre_eV": -4.48, "lower_mark_eV": -6.5, "upper_mark_eV": -2.0}, "F 2p": {"electrons_per_atom": 5.5, "centre_eV": -2.36, "lower_mark_eV": -5.8, "upper_mark_eV": -0.2}}, "shares_within_0.3_eV_of_the_valence_band_top_percent": {"F 2p": 98, "Fe 3d": 1, "B 2p": 1}, "shares_within_0.3_eV_of_the_conduction_band_bottom_percent": {"Fe 3d": 91, "F 2p": 8, "the rest": 1}, "shares_of_the_highest_filled_state_percent": {"F 2p": 100}, "shares_of_the_lowest_empty_state_percent": {"Fe 3d": 91, "F 2p": 7, "the rest": 1}}, "ground_state": {"method": "r²SCAN+U+rVV10", "program": "our DFT code", "energy_above_hull_meV_per_atom": 51, "magnetic_order": "antiferromagnetic"}, "notes_on_the_results": {"notes": ["The remaining notes are on the crystal's structure and ground state.", "The crystal's relaxation moved far from the starting structure."]}, "run_times": {"this_property": ["Our DFT code, r²SCAN+U+rVV10 single point with density of states (64 atoms, 48 k-points, 294-point k-mesh for the density of states, spin-polarised): 5.0 min on 16 vCPUs (AMD EPYC)."]}}